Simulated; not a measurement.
{"formula": "Cs3Cu2I5", "space_group": "Pnma", "property": "the gap and the moments in a hybrid functional", "method": {"name": "a hybrid functional, starting from the crystal as relaxed in r²SCAN+rVV10", "program": "dft", "settings": {"hybrid": "r2SCAN0"}, "run_in": "r²SCAN0", "as_run": ["The DFT code calculated the crystal as relaxed in r²SCAN+rVV10, with no atom moved, in r²SCAN0, which has 25% exact exchange at every range, with the rest of exchange and correlation from r²SCAN."], "in_general": "Bands and any moments are made self-consistent in the hybrid from the ground state's magnetic order, with atoms held and without spin–orbit coupling. The less a crystal screens, the more exact exchange it needs. In our tests against 125 nonmagnetic solids' measured gaps, HSE06 was mostly nearer where PBE0 gave under 5 eV, which averaged 0.5 too wide. PBE0 was nearer above. Beyond 6.5 eV both fell short. The DFT code gives the levels and the moments, and our own scripts find the band edges among them.", "caveats": ["Spin–orbit coupling, which is left out, may narrow this gap. In our tests on 207 iodides, pooled over methods from PBE and r²SCAN to hybrids and G₀W₀, it took 0.2 eV off the gap in the median, and up to 0.5."]}, "notes": ["The DFT code calculated the crystal as relaxed in r²SCAN+rVV10, with no atom moved, in r²SCAN0, which has 25% exact exchange at every range, with the rest of exchange and correlation from r²SCAN."], "values": {"band_gap_by_r²SCAN0_in_eV": 4.87}, "structure": {"cell": {"a": 10.089, "b": 11.576, "c": 14.145}, "sites": [["Cs", "4c", 0.0887, 0.25, 0.0505], ["Cs", "8d", 0.0521, 0.5107, 0.3224], ["Cu", "4c", 0.2118, 0.25, 0.4548], ["Cu", "4c", 0.2409, 0.25, 0.6268], ["I", "4c", 0.1593, 0.25, 0.7938], ["I", "4c", 0.2957, 0.25, 0.2841], ["I", "4c", 0.4615, 0.25, 0.0116], ["I", "8d", 0.1938, 0.5589, 0.0497]], "relaxed_in": "r²SCAN+rVV10", "starting_structure": "a measured one from the Crystallography Open Database"}, "notes_on_the_results": {"notes": ["Band gap (r²SCAN0): 4.87 eV, direct, at Γ. Spin–orbit coupling, which is left out, may narrow this gap. In our tests on 207 iodides, pooled over methods from PBE and r²SCAN to hybrids and G₀W₀, it took 0.2 eV off the gap in the median, and up to 0.5. r²SCAN+rVV10's own gap is 2.95 eV, and direct."]}, "run_times": {"this_calculation": ["r²SCAN0 single point (40 atoms, 4 k-points): 62 s on 32 vCPUs (AMD EPYC)."]}}